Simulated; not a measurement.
{"property": "binding of a point defect to a dislocation", "host": "AlAs", "host_structure": "zinc-blende", "dislocation": "perfect 60° dislocation", "burgers_vector": "1/2⟨110⟩, 4.02 Å long", "line": "⟨110⟩", "glide_plane": "{111}", "core": "As core", "form": "glide set, with a 5/7 ring and a single period (rings as seen along the line)", "defect": "Ga in place of As", "series": ["Substitutes for As, and its vacancy, at the perfect 60° dislocation (As core) in AlAs, by defect", "Ga in place of As at the dislocations of AlAs, by dislocation"], "definition": "The defect's energy in the perfect crystal less that at its best place found at the core, each over the same cell without it, so that a positive value means attraction. The defect is defined by the atoms added and removed, and may take any shape. The main value has the Fermi level at the middle of each method's own gap, and on each side the charge that HSE06 makes stable there, among those found. The cores' own bands keep their filling.", "cell": "A periodic cell of 576 atoms, 16.1 Å long along the line, has two straight dislocations of opposite sign. Each lies 20 Å from the nearest other, and the cell was strained to cancel its mean stress, except along the line. They were begun undissociated, and the cell is too small for widely split partials. The two cores are chemically unlike, and can carry opposite charges, which shifts each one's electrostatic potential. One dislocation takes the defect.", "method": "Plane-wave PAW DFT in our DFT code, at 0 K, with no vibrations or spin–orbit coupling. Every run has a cutoff of 330 eV (the middle of its fade, and below the program's default for many elements), with our DFT code's larger frozen core for As, and Gaussian smearing of 0.01 eV. r²SCAN relaxed the structures, at its own lattice. The values in HSE06 and a dielectric-dependent r²SCAN hybrid (12.1% exact exchange, which is 1/ε∞ in r²SCAN) are single points on those. Each supercell's energy follows our DFT code's search for lower electronic states, magnetic ones included. The reference is a perfect supercell of 576 atoms with the same length along the line. Forces are under 0.02 eV/Å, at the k-point (¼, ¼, ¼). Charged cells have Kumagai and Oba's correction, with r²SCAN's static permittivity (a mean of 10.3), and the two cells are aligned by the potential at the atoms farthest from the cores. A charge counts only where our own test finds its carriers bound to the defect, and not spread through the cell or along a core. A carrier that only a hybrid's own relaxation would trap is missed.", "search": "At the core the learned potential PET-MAD made 57 relaxations, from unlike sites and from random leaps. At each charge of the main search another learned potential relaxed 37 starts. DFT relaxed 18 structures: the lowest of those and some sites picked for their strain or bonding, and at other charges its own lowest and some with a bond opened. The perfect crystal was searched likewise, with 14 in DFT.", "known_errors": "This kind of calculation missed its small check against measurements. In Si, r²SCAN binds neutral O 44% and neutral B 90% more strongly than measured, and neutral Au 53% more weakly, though measurements average over sites. A weaker check of sites, mostly against images of nitride alloys, passed with 9 of 10: in eight cases in GaN, AlN and diamond (four from one experiment) r²SCAN puts the solute on the observed side of the core, as its size alone would, and in GaN it picks the dislocation that gathers more Al, but not the one that gathers more Mg. Binding energies in other hosts, and the charge levels, are unchecked. In 15 repeats, a cell with 1.8 times the atoms changed r²SCAN's binding by 0.025 eV (3%) on average, and by up to 0.08 eV (20%) for a charged dopant in GaAs. In 5, a longer line changed it by 0.016 eV (1%) on average. In 29 random cases, two searches from different seeds, one twice as wide and neither with exchanges of atoms, gave main values within 0.05 eV in 25. For a vacancy and an interstitial in SiC they differed by 0.6 and 0.7 eV (19 and 66%). In 6 cases the energy at some charge differed by over 0.1 eV, so the other charges and the levels are less sure. On 67 bindings in 14 semiconductors, r²SCAN in VASP differed by 0.024 eV (2%) on average, and at most by 0.18 eV (43%), for Cu in InP. That leaves out five in which VASP ended in another spin state, and those in which it gave no value. In 58 tests of r²SCAN, PBEsol and RPBE on small cells, these settings gave forces within 0.5% of those at 600 eV with the default cores.", "doubts": ["A charged defect's binding here includes the electrostatic potential of a charged line, which depends on the distance to the other core, and in a real crystal on its screening."], "charge": {"at_the_core": 1, "in_the_perfect_crystal": 0}, "binding_energy_eV": {"r²SCAN": 2.89, "HSE06": 3.05, "dielectric-dependent r²SCAN hybrid": 3.06}, "by_charge": {"+2": {"r²SCAN at the core": "2 As + 1 Al at 2.38–2.50 Å, 0.0 μB", "r²SCAN in the perfect crystal": "3 Al at 2.47–2.98 Å, 0.0 μB, and metastable, as freeing carriers to a band gains 0.33 eV"}, "+1": {"r²SCAN at the core": "2 As + 2 Al at 2.38–2.71 Å, 1.0 μB", "r²SCAN in the perfect crystal": "4 Al at 2.61 Å, 3.0 μB", "binding_eV": {"r²SCAN": 3.35, "HSE06": 3.42}}, "0": {"r²SCAN at the core": "2 As + 2 Al at 2.39–2.70 Å, 0.0 μB", "r²SCAN in the perfect crystal": "4 Al at 2.51–2.52 Å, 2.0 μB", "binding_eV": {"r²SCAN": 2.66, "HSE06": 2.76}}, "−1": {"r²SCAN at the core": "not calculated", "r²SCAN in the perfect crystal": "4 Al at 2.42–2.45 Å, 1.0 μB"}, "−2": {"r²SCAN at the core": "changes the other dislocation's bonds, probably by passing carriers to it", "r²SCAN in the perfect crystal": "4 Al at 2.37–2.38 Å, 0.0 μB"}}, "charge_levels": {"about": "Transitions between the charges that count, in eV above the perfect crystal's valence edge, so with no shallow, hydrogen-like ones. HSE06 has only the charges that r²SCAN makes stable, or nearly so, in or near its gap, at the core or in the crystal. The core's are given only within the window in which the clean core stays neutral, as judged by the clean array's bands and by opening or forming a bond to trap two carriers, with like trials of one. Here it's narrowed by a deeper trap, which separate runs found by relaxing a guest's charged form without the guest.", "r²SCAN": {"crystal's_gap": 1.81, "in_the_perfect_crystal": {"+1/0": 0.44, "0/−1": 0.85, "−1/−2": 1.32}, "window": [0.59, 1.35], "at_the_core": {"+2/+1": 0.65, "+1/0": 1.14}, "binding_eV_with_the_Fermi_level_at_the_window's_ends": [3.27, 2.12]}, "HSE06": {"crystal's_gap": 2.09, "in_the_perfect_crystal": {"+1/0": 0.68, "0/−1": 1.05, "−1/−2": 1.51}, "window": [0.83, 1.65], "at_the_core": {"+2/+1": 0.93, "+1/0": 1.33}, "binding_eV_with_the_Fermi_level_at_the_window's_ends": [3.37, 2.02]}}, "by_place": {"about": "r²SCAN's binding at each unlike place that it relaxed, with the charge 0 there and in the perfect crystal.", "columns": ["x from the core's middle (Å)", "y", "the clean site's volume (% over the crystal's)", "nearest atoms", "binding (eV)"], "rows": [[0.8, -0.4, 8.5, "2 As + 2 Al at 2.39–2.70 Å, with 0 μB, for 2 in the crystal", 2.66], [-0.8, -0.5, -4.3, "2 As + 3 Al at 2.44–2.77 Å, with 0 μB, for 2 in the crystal", 2.39], [-0.8, -3.7, -7.6, "4 Al at 2.39–2.55 Å, with 0 μB, for 2 in the crystal", 0.85], [10.2, 9.7, 0.0, "4 Al at 2.42–2.63 Å, with 0 μB, for 2 in the crystal", "between the dislocations"]]}, "structures_in_r²SCAN": {"about": "Of the main states. Atoms are given in Å from the guest, with z along the line, and at the core y normal to {111}. The crystal's nearest neighbours are 2.46 Å apart. A Löwdin charge depends on its basis, and suits only a comparison of the two places.", "clean_core": {"period_ang": 4.02, "in_8.03_ang_of_line": {"rings_of_3_4_5_or_7_atoms": {"5": 2, "7": 6}, "atoms_without_their_four_usual_neighbours": {"As bonded to 2 Al and 1 As": 2, "As bonded to 3 Al and 1 As": 2}}, "shortest_and_longest_bonds_ang": {"Al–As": [2.38, 2.6], "As–As": [2.46, 2.46]}, "least_and_greatest_bond_angle_deg": [81, 135]}, "at_the_core": {"ang_from_the_core's_middle": 0.8, "side": "level with its middle", "clean_site's_Voronoi_volume_percent_over_the_crystal's": 8.5, "clean_site's_neighbours": {"Al": 2, "As": 1}, "electron's_potential_energy_at_the_clean_site_over_the_far_atoms'_eV": 0.28, "nearest_atoms": "2 As + 2 Al at 2.38–2.71 Å", "ang_off_its_site": 1.48, "host_atoms_that_moved_over_0.3_bonds": 0, "Lowdin_charge_e": -0.1, "moment_added_to_the_cell_muB": 1.0, "guest's_Hirshfeld_moment_muB": 0.27, "charge_correction_eV": 0.08, "atoms": ["Ga 0.00 0.00 0.00", "As -2.37 0.08 0.16", "Al 2.13 1.07 0.67", "As 0.10 -0.02 -2.57", "Al 0.54 -2.28 1.37", "Al 0.54 -2.41 -2.55", "Al -2.75 -2.31 -0.13", "As 3.38 0.27 -1.28", "As 1.71 -3.16 -0.57", "Al -3.17 1.17 -1.81", "As 1.55 3.51 0.45", "Al -2.98 1.18 2.20", "As -1.67 -3.15 1.83", "Al 2.11 1.09 -3.35", "As -1.68 -3.23 -2.14", "As -2.13 0.05 -3.69", "As 3.32 0.27 2.72"]}, "in_the_perfect_crystal": {"nearest_atoms": "4 Al at 2.51–2.52 Å", "ang_off_its_site": 0.01, "host_atoms_that_moved_over_0.3_bonds": 0, "Lowdin_charge_e": -0.41, "moment_added_to_the_cell_muB": 2.0, "guest's_Hirshfeld_moment_muB": 0.62, "relaxation_volume_from_the_cell's_pressure_ang3": 5.6, "atoms": ["Ga 0.00 0.00 0.00", "Al 0.13 -2.51 -0.01", "Al -1.26 0.90 1.98", "Al -1.25 0.90 -1.99", "Al 2.41 0.73 -0.01", "As -2.26 -3.24 -0.01", "As -0.02 0.02 3.96", "As 2.31 3.23 -0.01", "As -0.01 0.02 -3.97", "As -3.54 0.01 2.01", "As -3.53 0.01 -2.02", "As 3.53 -0.02 2.03", "As 1.20 -3.32 2.04", "As -1.18 3.34 2.01", "As 1.20 -3.32 -2.05", "As 3.53 -0.02 -2.05", "As -1.18 3.35 -2.02"]}}, "run_times": ["r²SCAN relaxation of the host alone in the dipole's cell, with a search for lower electronic states, in our DFT code (576 atoms): 31 s on one H100.", "a search of a defect's sites and shapes, with the learned potential PET-MAD, 2 runs (576 atoms): 160 to 292 s each on 16 vCPUs (AMD EPYC 9755, Intel Xeon).", "r²SCAN relaxation of the defect in the dipole's cell, with a search for lower electronic states, in our DFT code, 18 runs (576 atoms): 33 to 181 s each on one H100.", "relaxations with a learned potential, and not DFT, 9 runs (576 atoms): 3 to 10 s each on one shared H100.", "r²SCAN relaxation of the host after the guest has left, in the dipole's cell, with a search for lower electronic states, in our DFT code, 7 runs (576 atoms): 30 to 45 s each on one H100.", "HSE06 single point of the defect in the dipole's cell, with a search for lower electronic states, in our DFT code, 3 runs (576 atoms): 53 to 64 s each on one H100.", "HSE06 single point of the host alone in the dipole's cell, with a search for lower electronic states, in our DFT code (576 atoms): 49 s on one H100.", "r²SCAN relaxation of carriers that the clean core traps, in the dipole's cell, with a search for lower electronic states, in our DFT code, 8 runs (576 atoms): 31 to 216 s each on one H100.", "HSE06 single point of carriers that the clean core traps, in the dipole's cell, with a search for lower electronic states, in our DFT code, 2 runs (576 atoms): 49 to 68 s each on one H100.", "dielectric-dependent r²SCAN hybrid single point of the defect in the dipole's cell, with a search for lower electronic states, in our DFT code (576 atoms): 76 s on one H100.", "dielectric-dependent r²SCAN hybrid single point of the host alone in the dipole's cell, with a search for lower electronic states, in our DFT code (576 atoms): 70 s on one H100.", "r²SCAN relaxation of the host alone in the perfect supercell, with a search for lower electronic states, in our DFT code (576 atoms): 24 s on one H100.", "r²SCAN relaxation of the defect in the perfect supercell, with a search for lower electronic states, in our DFT code, 14 runs (576 atoms): 33 to 283 s each on one H100.", "HSE06 single point of the defect in the perfect supercell, with a search for lower electronic states, in our DFT code, 4 runs (576 atoms): 50 to 66 s each on one H100.", "HSE06 single point of the host alone in the perfect supercell, with a search for lower electronic states, in our DFT code (576 atoms): 50 s on one H100.", "dielectric-dependent r²SCAN hybrid single point of the defect in the perfect supercell, with a search for lower electronic states, in our DFT code (576 atoms): 78 s on one H100.", "dielectric-dependent r²SCAN hybrid single point of the host alone in the perfect supercell, with a search for lower electronic states, in our DFT code (576 atoms): 72 s on one H100."]}